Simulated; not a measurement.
{"formula": "YbS", "space_group": "Fm-3m", "property": "the optical frequencies, with the atoms that move in each", "method": {"name": "lattice dynamics at Γ, starting from the crystal as relaxed in PBE+D3", "program": "our DFT code", "run_in": "PBE+D3", "as_run": ["Our DFT code calculated the vibrations at Γ by perturbation theory in PBE+D3, for the relaxed crystal."], "in_general": "The harmonic frequencies at the zone centre of the primitive cell are calculated in the ground state's own method and magnetic order, for a metal or an insulator. They leave out the longitudinal shift, anharmonicity and the rest of the zone, so they can't show that a crystal is stable. Against 15 or more crystals' measurements, r²SCAN's and HSE06's highest frequency was typically 2 or 3% off, more if soft. Our DFT code gives the force constants, or VASP the forces on displaced atoms, from which our own scripts take them. The scripts impose the crystal's symmetry and the acoustic sum rule, and find the modes."}, "notes": ["Our DFT code calculated the vibrations at Γ by perturbation theory in PBE+D3, for the relaxed crystal."], "values": {"lowest_optical_vibration_at_Γ_in_cm⁻¹": 239, "highest_vibration_at_Γ_without_the_longitudinal_shift_in_cm⁻¹": 239}, "structure": {"cell": {"a": 5.491}, "sites": [["Yb", "4a", 0, 0, 0], ["S", "4b", 0.5, 0.5, 0.5]], "relaxed_in": "PBE+D3", "starting_structure": "a measured one from the Crystallography Open Database"}, "notes_on_the_results": {"notes": ["Optical vibrations at Γ in cm⁻¹: 239 (×3). Its kinetic energy is 84% S and 16% Yb.", "Each element's frequency in cm⁻¹, if one of its atoms moved in every primitive cell, all in step, with the other atoms held, as a root mean square over sites and directions: Yb 94 and S 219. That leaves out the forces between an atom and its own copies, the nearest 3.9 Å away, so an atom that moved alone could be far faster. The root mean square of all the frequencies at Γ, with the three acoustic ones as zero, is 169 cm⁻¹."]}, "run_times": {"this_calculation": ["Our DFT code, PBE+D3 DFPT Γ-point phonons with their ground state (2 atoms, 17×17×17 k-mesh): 62 s on 4 vCPUs (Intel Xeon)."]}}